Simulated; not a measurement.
{"formula": "BaSi4O9", "space_group": "P-6c2", "property": "effective masses", "method": {"name": "r²SCAN without spin–orbit coupling or phonons, as the bare bands' conductivity masses, averaged over each edge's carriers at 300 K", "program": "The DFT code and BoltzTraP2 26.3.1", "known_error": "In our tests against HSE06 with spin–orbit coupling, r²SCAN's mean masses were 8% off for the electrons of 12 semiconductors and 13% off for the holes of nine, which were mostly too light."}, "notes": ["A carrier's mass is the harmonic mean over directions.", "The distance to the next band is the least at one k-point, among the states within 0.1 eV of the edge.", "The remaining notes are on the crystal's structure and ground state.", "The gap in r²SCAN is typically 20 to 30% too narrow, by our tests."], "structure": {"cell": {"a": 6.511, "c": 9.376}, "sites": [["Ba", "2a", 0, 0, 0], ["Si", "2c", "1/3", "2/3", 0], ["Si", "6k", 0.4544, 0.0328, 0.25], ["O", "6k", 0.4024, 0.2567, 0.25], ["O", "12l", 0.1103, 0.4395, 0.107]], "relaxed_in": "r²SCAN", "starting_structure": "a calculated one from the Materials Project"}, "values": {"electron_mass_mₑ": 0.63, "electron_masses_by_direction_mₑ": {"in the ab plane": 0.8, "along c": 0.44}, "electron_density_of_states_mass_mₑ": 0.63, "effective_density_of_conduction_states_at_300_K_per_cm3": 1.3e+19, "conduction_bottom_at": "Γ", "distance_to_the_next_conduction_band_eV": 0.96, "hole_mass_mₑ": 2.6, "hole_masses_by_direction_mₑ": {"in the ab plane": 6.1, "along c": 1.2}, "hole_density_of_states_mass_mₑ": 6.4, "effective_density_of_valence_states_at_300_K_per_cm3": 4.1e+20, "valence_top_at": "M", "distance_to_the_next_valence_band_eV": 0.11}, "ground_state": {"method": "r²SCAN", "program": "dft", "energy_above_hull_meV_per_atom": 9, "magnetic_order": "none"}, "run_times": {"this_property": ["r²SCAN single point with band energies, 5 runs (28 atoms, 48 k-points): from 9 s (bands at 24 k-points) to 1.8 min (bands at 320 k-points) on 16 vCPUs, summing to 4.5 min.", "BoltzTraP2, band interpolation and Boltzmann transport (28 atoms, 5 bands, 279 irreducible k-points): 4 s on 4 vCPUs (AMD EPYC).", "Together these used 72 vCPU-minutes."]}}